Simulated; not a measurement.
{"formula": "Ba3(BO3)(PO4)", "space_group": "P6_3mc", "property": "Seebeck coefficient against doping and temperature", "of": {"carriers": "holes"}, "method": {"name": "Boltzmann equation at a constant relaxation time, on HSE06's bands with spin–orbit coupling, as our own script fitted them to its levels and r²SCAN's", "program": "The DFT code and BoltzTraP2 26.3.1", "known_error": "In our only tests with gaps over 1 eV in r²SCAN, on three oxides and TiCoSb, whose gaps reach 2.2 eV, it fell short of all 14 measured coefficients, typically by a third. Our checks add no k-points between the lines that a note describes, so a value can occasionally be off by several times what they show, above all where many bands cross near an edge, as in a supercell."}, "notes": ["Each mass is that of one parabolic band with as many holes and the same conductivity or Seebeck coefficient.", "While one sign of carrier conducts, the coefficient depends on how the relaxation time changes with energy, and not on its length. The second set of values has scattering in proportion to the density of states, which in doped crystals missed measurements by more, nearly always falling short, and sometimes had the wrong sign.", "The highest power factor is sought among the dopings of 10¹⁷ to 10²¹ per cm³ that give the coefficient the carriers' own sign, and leave the Fermi level within 0.5 eV of the gap.", "Doping only moves the Fermi level in the static crystal's bands, which is crude at 10²¹ per cm³. Phonon drag and polarons are left out, and whether the crystal can be so doped or so heated isn't calculated.", "The remaining notes are on the crystal's structure and ground state.", "The gap in r²SCAN is typically 20 to 30% too narrow, by our tests."], "caution": "Some of these results are doubtful; see the notes after them.", "values": {"net_doping_per_cm3": [1e+18, 1e+19, 1e+20, 1e+21], "seebeck_coefficient_microvolt_per_K": {"300 K": [627, 429, 231, 56], "600 K": [688, 489, 291, 101], "900 K": [722, 523, 325, 130]}, "seebeck_coefficient_with_scattering_by_density_of_states_microvolt_per_K": {"300 K": [617, 418, 220, 41], "600 K": [670, 471, 272, 76], "900 K": [698, 500, 301, 101]}, "seebeck_coefficient_by_axis_microvolt_per_K": {"a": {"300 K": [627, 429, 231, 56], "600 K": [688, 489, 291, 101], "900 K": [722, 523, 325, 130]}, "c": {"300 K": [null, null, null, null], "600 K": [null, null, null, null], "900 K": [null, null, null, null]}}, "conductivity_over_relaxation_time_1e18_per_ohm_m_s": {"300 K": [0.012, 0.12, 1.2, 10], "600 K": [0.011, 0.11, 1.1, 9.1], "900 K": [0.0093, 0.093, 0.91, 7.9]}, "conductivity_over_relaxation_time_by_axis_1e18_per_ohm_m_s": {"a": {"300 K": [0.019, 0.19, 1.8, 15], "600 K": [0.016, 0.16, 1.6, 14], "900 K": [0.014, 0.14, 1.4, 12]}, "c": {"300 K": [null, null, null, null], "600 K": [null, null, null, null], "900 K": [null, null, null, null]}}, "fermi_level_below_the_valence_band_top_eV": {"300 K": [-0.14, -0.08, -0.01, 0.11], "600 K": [-0.31, -0.2, -0.07, 0.1], "900 K": [-0.51, -0.33, -0.15, 0.07]}, "conductivity_mass_in_electron_masses": {"300 K": [2.3, 2.3, 2.3, 2.8], "600 K": [2.6, 2.6, 2.6, 3.1], "900 K": [3.0, 3.0, 3.1, 3.6]}, "seebeck_mass_in_electron_masses": {"300 K": [2.8, 2.8, 2.7, 1.9], "600 K": [2.3, 2.2, 2.2, 1.8], "900 K": [2.0, 2.0, 1.9, 1.7]}, "highest_power_factor_over_relaxation_time_1e10_W_per_m_K2_s": {"300 K": 7.2, "600 K": 12, "900 K": 15}, "doping_at_that_power_factor_per_cm3": {"300 K": 2e+20, "600 K": 4e+20, "900 K": 5e+20}, "seebeck_coefficient_at_that_power_factor_microvolt_per_K": {"300 K": 173, "600 K": 177, "900 K": 184}, "gap_of_these_bands_eV": 5.0}, "structure": {"cell": {"a": 5.521, "c": 14.723}, "sites": [["Ba", "2a", 0, 0, 0], ["Ba", "2b", "1/3", "2/3", 0.1213], ["Ba", "2b", "1/3", "2/3", 0.8374], ["B", "2b", "1/3", "2/3", 0.4787], ["P", "2a", 0, 0, 0.2231], ["O", "2a", 0, 0, 0.3276], ["O", "6c", 0.1511, 0.8489, 0.6866], ["O", "6c", 0.4786, 0.5214, 0.478]], "relaxed_in": "r²SCAN", "starting_structure": "a calculated one from the Materials Project"}, "ground_state": {"method": "r²SCAN", "program": "dft", "energy_above_hull_meV_per_atom": 29, "magnetic_order": "none"}, "notes_on_the_results": {"notes": ["The bands are r²SCAN's, corrected by a fit to HSE06's own levels at 26 k-points. Near the edges the fit misses a point that is left out of it by about 1 meV, on average.", "The bands have a gap of 5.00 eV, against a gap of 3.87 eV in r²SCAN with spin–orbit coupling.", "The sums count the calculated bands' states within 1.2 eV of the band edges, with BoltzTraP2's limit on the Fermi function's argument (fd._FD_XMAX) set to 60. For the second set, our script finds the mean squared velocity at each energy in bins of 0.005 meV, on up to eight randomly shifted k-meshes.", "BoltzTraP2 interpolated the bands from 63 k-points that symmetry leaves distinct, and misses further points near the edges by about 1 meV. The crystal's lattice planes lie up to 14.7 Å apart, so each k-point near a band edge was put on a line of 12 across the zone, at right angles to those planes. As a check, the sums were repeated with lines of half as many, and with a Fourier series that is smoother from one line to the next, each time with other random shifts. That changes the given tables of Seebeck coefficients and conductivities by 3% or less, with a coefficient's size taken as at least 86 μV/K and at most 500. Any that it changes by over 5%, or doesn't give, is null, as is an axis's coefficient wherever its conductivity is. So is any mass or power factor that rests on one, or itself changes by over 10%, or whose best doping isn't settled. The values along an axis are null wherever it conducts under 2% as well as the best, since the fit's errors of a few meV can exceed the bands' own dispersion along it.", "The values without an axis are for grains of all orientations side by side. It can conduct under 5% as well along c as it does at best, so the coefficient there is of little use."]}, "run_times": {"this_property": ["r²SCAN+SOC single point with band energies, 4 runs (24 atoms, 32 k-points): from 25 s (bands at 6 k-points) to 68 s (bands at 47 k-points) on 16 vCPUs, summing to 2.9 min.", "Gaussian-process model of a hybrid's correction to the bands, 3 runs: 1 to 2 s each on 4 vCPUs (AMD EPYC), summing to 5 s.", "HSE06+SOC single point with band energies, 3 runs (24 atoms, 18 k-points, light settings): from 2.0 min (bands at 2 k-points) to 4.3 min (bands at 9 k-points) on 32 vCPUs (AMD EPYC), summing to 10 min.", "BoltzTraP2, band interpolation and Boltzmann transport, 3 runs (24 atoms, 28 bands): from 27 s (63 irreducible k-points) to 34 s (36 irreducible k-points) on 4 vCPUs (AMD EPYC), summing to 91 s.", "Together these used 6.3 vCPU-hours."]}}